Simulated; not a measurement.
{"formula": "CsPbCl3", "space_group": "Pm-3m", "property": "relaxed structure and ground state", "method": {"name": "PBEsol", "program": "dft", "in_general": "The crystal is relaxed with density functional theory in a plane-wave PAW code, using PBEsol, a GGA functional, with spin. DFT starts from a learned potential's guess (PET-MAD or PET-OMat) where that lies near the starting structure, and from the starting structure too where the guess goes far. A few collinear magnetic orders are tried wherever a moment survives, and the relaxation keeps the starting symmetry unless such an order lowers it. All this is at 0 K, for perfectly ordered crystals, without zero-point energy, spin–orbit coupling, a Hubbard U or long-range dispersion forces.", "caveats": ["Spin–orbit coupling, which is left out, may narrow this gap. In our tests on 186 insulators with lead, pooled over methods from PBE and r²SCAN to hybrids and G₀W₀, it took 0.3 eV off the gap in the median, and up to 1.4."]}, "values": {"volume_Å3_per_atom": 35.46, "density_g_per_cm3": 4.18, "formation_energy_eV_per_atom": -1.55, "band_gap_eV": 1.83, "least_direct_gap_eV": 1.83, "magnetic_order": "none"}, "structure": {"cell": {"a": 5.618}, "sites": [["Cs", "1a", 0, 0, 0], ["Pb", "1b", 0.5, 0.5, 0.5], ["Cl", "3c", 0, 0.5, 0.5]], "relaxed_in": "PBEsol", "starting_structure": "a calculated one from the Materials Project", "before_relaxation": {"space_group": "Pm-3m", "cell": {"a": 5.68}, "sites": [["Cs", "1a", 0, 0, 0], ["Pb", "1b", 0.5, 0.5, 0.5], ["Cl", "3c", 0, 0.5, 0.5]]}}, "notes_on_the_results": {"notes": ["Relaxed CsPbCl₃: space group Pm-3m, 5 atoms in the primitive cell, 35.46 Å³ per atom, 4.18 g/cm³", "Neighbours: Cs has 12 Cl at 3.97 Å [CsCl₁₂ cuboctahedron]. Pb has 6 Cl at 2.81 Å [PbCl₆ octahedron]. Cl has 2 Pb at 2.81 Å (180° apart) and 4 Cs at 3.97 Å.", "Formation energy: −1.550 eV per atom, from bcc Cs (space group Im-3m), fcc Pb (space group Fm-3m) and Cl₂ molecules.", "Magnetism: no moments survive from a start with parallel spins.", "Band gap (PBEsol): 1.83 eV, direct, at R. Spin–orbit coupling, which is left out, may narrow this gap. In our tests on 186 insulators with lead, pooled over methods from PBE and r²SCAN to hybrids and G₀W₀, it took 0.3 eV off the gap in the median, and up to 1.4."]}, "run_times": {"this_calculation": ["PBEsol single point (5 atoms, 54 k-points, spin-polarised): 2 s on 4 vCPUs (AMD EPYC).", "PBEsol relaxation, 2 runs (5 atoms): 5 s (54 k-points, 5 steps) and 5 s (256 k-points, 4 steps) on 4 vCPUs (AMD EPYC).", "PBEsol single point with band energies, 2 runs (5 atoms, 54 k-points): 2 s (bands at 11 k-points) and 6 s (bands at 36 k-points) on 4 vCPUs.", "Together these used 80 vCPU-seconds."]}}